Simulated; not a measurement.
{"formula": "Au2Al2Sn", "space_group": "I4/mmm", "property": "relaxed structure and formation energy", "method": {"name": "r²SCAN", "program": "our DFT code", "known_error": "On alloys and other crystals with few anions or none in our tests, it missed measured formation enthalpies by 0.05 eV per atom and volumes by 1.5% on average. Its competing phases and elements may have used any of our builds. Put on one zero, their energies agreed within 0.13 meV per atom in nine of ten, but about one magnetic run in fifty ended in another state."}, "notes": ["A learned potential took the relaxation's first steps, and DFT finished it. No distortion of lower symmetry was looked for, except any that an order of spins or orbitals brings, so the crystal may be unstable against one.", "The values with spin–orbit coupling rest on a further run, with no atom moved. All the others leave it out. In our tests on six compounds, our DFT code and VASP differed by 0.01 eV per atom on average in the coupling's effect on the formation energy.", "The hull is built from a list of measured and predicted phases of these elements, in the same method. Most of those were relaxed by a learned potential and then loosely by DFT, which in a few left the potential's cell as it was.", "In our tests the cohesive energies of 22 transition metals missed by 0.4 eV per atom on average, and a compound carries its elements' errors in proportion.", "The states at the Fermi level are averaged over about 0.1 eV.", "The formation energy is relative to fcc Au, fcc Al and grey Sn.", "Our list of phases has no other structure of this formula, so none was compared.", "r²SCAN puts grey tin, the reference for Sn, about 0.1 eV per atom too far below white tin, the metal (against the real difference in Mehl et al., arXiv:2010.07168). So a metal's formation energy can be about 0.1 eV too high for each Sn atom, as our fit to measured intermetallics also finds, with a wide scatter. That changes its energy above the hull only where elemental Sn is a competing phase."], "values": {"formation_energy_eV_per_atom": -0.217, "energy_above_hull_meV_per_atom": 124, "cohesive_energy_eV_per_atom": 3.68, "band_gap_eV": 0.0, "states_at_fermi_level_per_eV_per_atom": 0.38, "unenhanced_sommerfeld_coefficient_mJ_per_K2_per_mol_of_atoms": 0.9, "density_g_per_cm3": 9.67, "volume_Å3_per_atom": 19.45, "magnetic_order": "none", "formation_energy_with_spin_orbit_eV_per_atom": -0.242, "band_gap_with_spin_orbit_eV": 0.0, "states_at_fermi_level_with_spin_orbit_per_eV_per_atom": 0.39, "dimensions_of_bonding": 3, "is_polar": false, "nearest_neighbours_Å": {"Au–Al": 2.56, "Au–Sn": 3.18}, "neighbours": {"Au": "4 Al at 2.56 Å, 1 Au at 2.82 Å and 4 Sn at 3.18 Å", "Al": "4 Au at 2.56 Å and 4 Al at 2.85 Å", "Sn": "8 Au at 3.18 Å"}, "shortest_distances_of_other_pairs_Å": {"Al–Sn": 3.61}, "lowest_mixture_of_other_formulas": [{"formula": "AuAl2", "space_group": "Fm-3m", "share_of_atoms": 0.6, "formation_energy_eV_per_atom": -0.483, "structure_is_from": "the Materials Project"}, {"formula": "AuSn", "space_group": "P6_3/mmc", "share_of_atoms": 0.4, "formation_energy_eV_per_atom": -0.13, "structure_is_from": "the Materials Project"}], "energy_above_that_mixture_meV_per_atom": 124}, "structure": {"cell": {"a": 4.03, "c": 11.979}, "sites": [["Au", "4e", 0, 0, 0.3824], ["Al", "4d", 0, 0.5, 0.25], ["Sn", "2a", 0, 0, 0]], "relaxed_in": "r²SCAN", "before_relaxation": {"source": "a calculated one from the Alexandria database", "space_group": "I4/mmm", "cell": {"a": 4.089, "c": 12.019}, "sites": [["Au", "4e", 0, 0, 0.3819], ["Al", "4d", 0, 0.5, 0.25], ["Sn", "2a", 0, 0, 0]]}}, "notes_on_the_results": {"notes": ["No lower state came from starting with parallel spins."]}, "run_times": {"relaxation_and_ground_state": ["The learned potential PET-MAD, first guess at the structure, which DFT may not use (5 atoms): 12 s on 4 vCPUs (Intel Xeon).", "Our DFT code, r²SCAN single point, 5 runs (5 atoms): from 4 s to 9 s (both of those: 288 k-points, spin-polarised, light settings) on 4 vCPUs, summing to 36 s.", "Our DFT code, r²SCAN relaxation (5 atoms, 400 k-points, 6 steps): 12 s on 4 vCPUs (Intel Xeon).", "Our DFT code, r²SCAN single point with band energies (5 atoms, 512 k-points, bands at 187 k-points): 12 s on 4 vCPUs (AMD EPYC).", "Our DFT code, r²SCAN single point with density of states (5 atoms, 243 k-points, 1,944-point k-mesh for the density of states): 7 s on 4 vCPUs (Intel Xeon).", "Our DFT code, r²SCAN+SOC single point with density of states (5 atoms, 243 k-points, 1,944-point k-mesh for the density of states): 12 s on 16 vCPUs (AMD EPYC).", "Together these used 8.5 vCPU-minutes."]}}